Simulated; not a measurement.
{"formula": "KVHSe2O7", "space_group": "P2_1/m", "property": "altermagnetism and spin splitting", "method": {"name": "r²SCAN+U (U = 1 eV on V)", "program": "dft", "known_error": "Its classing of a given order agreed with a second analysis for all 137 antiferromagnets in our tests, so it is as sure as the calculated order and structure."}, "notes": ["The remaining notes are on the crystal's structure and ground state.", "r²SCAN+U can choose the wrong magnetic order, or give one to a crystal that really has none.", "A U can give moments to a compound with one d electron that really has none, as it does the metal SrVO₃, and VO₂, whose ions really pair."], "values": {"is_altermagnet": false, "largest_spin_moment_within_a_sphere_μB": 0.72}, "structure": {"cell": {"a": 4.08, "b": 10.468, "c": 7.846, "beta": 96.7}, "sites": [["K", "2e", 0.4018, 0.25, 0.9445], ["V", "2e", 0.5538, 0.25, 0.4425], ["H", "2a", 0, 0, 0], ["Se", "4f", 0.2058, 0.5109, 0.3098], ["O", "2e", 0.9527, 0.25, 0.4527], ["O", "4f", 0.114, 0.5739, 0.1082], ["O", "4f", 0.4274, 0.1205, 0.2606], ["O", "4f", 0.4879, 0.1169, 0.6193]], "relaxed_in": "r²SCAN+U (U = 1 eV on V)", "starting_structure": "a calculated one from the Materials Project"}, "ground_state": {"method": "r²SCAN+U", "program": "dft", "energy_above_hull_meV_per_atom": 0, "magnetic_order": "antiferromagnetic"}, "notes_on_the_results": {"notes": ["In the calculated order, spins are parallel out to 4.08 Å, and opposed in all of the V–V pairs at 5.34 Å and in all at 6.38 Å. The real crystal's pattern can be another.", "It isn't an altermagnet, since an inversion takes one spin's atoms to the other's, which makes the two spins' bands the same at every k-point. None of the orders that were searched is one."]}}